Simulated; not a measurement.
{"formula": "Cu2ZrTeSeS", "space_group": "C2/m", "property": "lattice thermal conductivity", "of": {"temperature_K": 300}, "method": {"name": "the phonons' Boltzmann equation with three-phonon, four-phonon and isotope scattering, and wave-like tunnelling between branches, on forces from r²SCAN", "program": "The DFT code, phono3py 4.13 and FourPhonon 1.3, with our own scripts for the force constants", "known_error": "In our test of r²SCAN near 300 K on 44 crystals that are bonded in three dimensions, it lay typically 13% above single crystals' measured values and 50% above polycrystals', and one in ten was off by a factor of 2."}, "notes": ["Se and S are ordered here on sites with like surroundings, over which a real sample may mix them at random. The conductivity is the ordered model's. Scattering by disorder is left out, so the disordered alloy's may be several times lower, above all where it mixes unlike masses.", "The conductivity is a mean over directions, for the perfect lattice as it is at 0 K, whether or not that survives to this temperature.", "The force constants were fitted to the forces in 118 randomly displaced supercells, without the long-range forces of Born charges, for which the crystal's gap in r²SCAN is too narrow.", "The strongest bonds set the cubic forces' share, which says little of a loosely held atom.", "The carriers' medians are weighted by the heat that each mode carries, and that of the free path needn't be the product of the other two. These medians follow whichever modes still carry the heat, so more scattering can raise them.", "The carriers' speed along a direction is only its part that way, and the figures that name no direction are of the mean.", "Branches are counted from the lowest at each wavevector.", "The phonons' mesh has 810 wavevectors, and a listed mode's share of the heat is that of all its equivalent wavevectors together. The modes nearest Γ also stand for the longer waves that the mesh misses, so their shares, and those of the lowest frequencies, depend on the mesh.", "Tunnelling between branches is in the conductivity, and is left out of the shares of the heat and of the medians.", "An element's sites are numbered in the order in which the structure lists them.", "Wavevectors q are in the reciprocal axes of the conventional cell.", "The values leave out spin–orbit coupling.", "The remaining notes are on the crystal's structure and ground state.", "r²SCAN puts Cu's and Ag's filled d levels too high, so such a compound's gap is typically 0.6 to 1.1 eV too narrow, and can close."], "values": {"conductivity_W_per_m_K": 2.2, "conductivity_by_axis_W_per_m_K": {"a": 1.9, "b": 3.7, "c": 1.0}, "principal_conductivities_W_per_m_K": [1.0, 2.0, 3.7], "isotopically_pure_conductivity_W_per_m_K": 2.2, "conductivity_in_100_nm_grains_W_per_m_K": 1.5, "conductivity_by_axis_within_one_100_nm_grain_W_per_m_K": {"a": 1.1, "b": 2.5, "c": 0.66}, "frequency_below_which_heat_is_carried_in_100_nm_grains_cm-1": {"50%": 40, "90%": 86}, "percent_of_heat_by_the_lowest_three_branches_in_100_nm_grains": 73, "lattice_thermal_diffusivity_mm2_per_s": 1.3, "isochoric_heat_capacity_MJ_per_m3_K": 1.68, "heat_carriers": {"median_free_path_nm": 40, "median_speed_km_per_s": 1.9, "median_lifetime_ps": 20, "percent_of_heat_capacity_that_carries_half_the_heat": 0.7}, "heat_carriers_along_the_best_direction": {"median_speed_km_per_s": 1.6, "median_lifetime_ps": 13, "percent_of_heat_capacity_that_carries_half_the_heat": 0.77}, "heat_carriers_along_the_worst_direction": {"median_speed_km_per_s": 1.1, "median_lifetime_ps": 31, "percent_of_heat_capacity_that_carries_half_the_heat": 0.25}, "frequency_below_which_heat_is_carried_cm-1": {"50%": 31, "90%": 73}, "percent_of_heat_by_frequency_cm-1": {"0 to 20": 22, "20 to 30": 26, "30 to 40": 18, "40 to 50": 11, "50 to 60": 7, "60 to 70": 5, "70 to 80": 4, "80 to 90": 2, "90 to 100": 1, "over 100": 5}, "percent_of_heat_by_branch": {"1": 24, "2": 33, "3": 25, "4": 5, "5": 3, "6": 2, "7 to 36": 8}, "modes_that_carry_the_most_heat": [{"branch": 3, "at": "q = (0, 1/15, 0)", "equivalent_wavevectors": 2, "frequency_cm-1": 24, "speed_km_per_s": 4.2, "lifetime_ps": 62, "percent_of_heat": 3.6}, {"branch": 2, "at": "q = (1/3, 1/15, 0)", "equivalent_wavevectors": 4, "frequency_cm-1": 19, "speed_km_per_s": 2.3, "lifetime_ps": 86, "percent_of_heat": 2.5}, {"branch": 3, "at": "q = (0, 1/15, 1/9)", "equivalent_wavevectors": 4, "frequency_cm-1": 28, "speed_km_per_s": 3.8, "lifetime_ps": 31, "percent_of_heat": 2.4}, {"branch": 2, "at": "q = (1/3, 0, 0)", "equivalent_wavevectors": 2, "frequency_cm-1": 11, "speed_km_per_s": 1.9, "lifetime_ps": 210, "percent_of_heat": 2.4}, {"branch": 2, "at": "q = (0, 1/15, 0)", "equivalent_wavevectors": 2, "frequency_cm-1": 12, "speed_km_per_s": 2.1, "lifetime_ps": 160, "percent_of_heat": 2.2}, {"branch": 3, "at": "q = (1/3, 1/15, −1/9)", "equivalent_wavevectors": 4, "frequency_cm-1": 31, "speed_km_per_s": 3.5, "lifetime_ps": 32, "percent_of_heat": 2.1}, {"branch": 3, "at": "q = (1/3, 0, −1/9)", "equivalent_wavevectors": 2, "frequency_cm-1": 21, "speed_km_per_s": 3.4, "lifetime_ps": 51, "percent_of_heat": 1.9}, {"branch": 3, "at": "q = (1/3, 1/15, 0)", "equivalent_wavevectors": 4, "frequency_cm-1": 32, "speed_km_per_s": 3.7, "lifetime_ps": 23, "percent_of_heat": 1.7}], "heat_capacity_weighted_anharmonic_linewidth_percent_of_frequency": 3.1, "cubic_forces_at_classical_thermal_displacements_percent_of_harmonic": 21, "four_phonon_percent_of_heat_carrying_phonons_scattering": 7, "tunnelling_percent_of_conductivity": 4}, "structure": {"cell": {"a": 19.97, "b": 3.934, "c": 7.288, "beta": 103.36}, "sites": [["Cu", "4i", 0.0506, 0, 0.155], ["Cu", "4i", 0.2888, 0, 0.5803], ["Zr", "4i", 0.3604, 0, 0.9678], ["Te", "4i", 0.252, 0, 0.2197], ["Se", "4i", 0.0719, 0, 0.8276], ["S", "4i", 0.4068, 0, 0.6901]], "relaxed_in": "r²SCAN", "starting_structure": "a calculated one from the Open Quantum Materials Database"}, "ground_state": {"method": "r²SCAN", "program": "dft", "energy_above_hull_meV_per_atom": 44, "magnetic_order": "none"}, "notes_on_the_results": {"notes": ["The direction of the lowest principal value lies 9° from c.", "The conductivity would be 8% higher without four-phonon scattering, and 1% lower in the relaxation-time approximation.", "Our own correction for the longest sound waves, which phono3py's mesh samples poorly, gives 13% of the conductivity.", "The grains' walls are taken to scatter every phonon. The conductivity in grains includes 0.10 W/(m K) of tunnelling, which was calculated again with the walls' scattering added to the modes' widths. The values by axis within one grain include tunnelling.", "Tunnelling isn't calculated again for the mean values without four-phonon scattering and with one isotope of each element, but is held at 0.10 W/(m K).", "By the fitted force constants, the lowest optical mode at Γ is 50 cm⁻¹, moving the atoms mostly along b, with 29% of its kinetic energy on Cu (28% on Cu1), 29% on Zr, 22% on Se and 10% on Te; and the lowest mode of the waves that double the cell, at the zone-boundary point q = (1, 0, 0), is 21 cm⁻¹, moving the atoms mostly along c, with 39% of its kinetic energy on Te, 27% on Cu (23% on Cu2) and 19% on Zr. Under 40 cm⁻¹ the fit can be off by tens of cm⁻¹, and can hide a weak instability. A mode can be low because its atoms are heavy, so these shares needn't show which atom is held most loosely.", "A separate calculation of its harmonic spectrum, by frozen waves, found no imaginary mode at its own wavevectors."]}, "run_times": {"this_property": ["Drawing of randomly displaced supercells: 1 s on 4 vCPUs (AMD EPYC).", "r²SCAN single point, 122 runs: from 19 s (36 atoms, 3×3×3 k-mesh) to 2.5 min (36 atoms, 80 k-points) on 16 vCPUs, summing to 1.7 h.", "phono3py and FourPhonon, phonon Boltzmann transport with three-phonon scattering and randomly sampled four-phonon processes, after a fit of force constants to given forces (12 atoms, 810 three-phonon q-points): 5.2 min on 16 vCPUs (AMD EPYC).", "Together these used 29 vCPU-hours."]}}